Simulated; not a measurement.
{"formula": "C16H13NO6W", "space_group": "P-1", "property": "electric field gradients and quadrupole couplings", "method": {"name": "r²SCAN+rVV10", "program": "dft", "known_error": "In our tests on 74 crystals, 83 quadrupole couplings of various elements lay typically 10% from the measured ones, and within 25% four times in five, though small ones can be far off."}, "notes": ["The gradients are for atoms at rest. Vzz is the tensor's principal value of largest size. A coupling is the size of eQVzz/h, for the isotope's tabulated quadrupole moment Q (Stone, IAEA, INDC(NDS)-0833, 2021). A site's number counts its element's sites in the structure's order.", "Spin–orbit coupling is left out, which can move the gradients at and beside W. In our tests it moved some heavy elements' by next to nothing, and Bi's in Bi₂Se₃ by over half.", "We haven't compared a gradient at W with measurement, so the known error doesn't cover it.", "Our tests had no ²H, and no ¹⁴N in a molecule. Where water or a CH₃, NH₃ or NH₄ group turns, a measured coupling is an average, and can be far smaller.", "The remaining notes are on the crystal's structure and ground state.", "In a crystal of molecules, the gap in r²SCAN+rVV10 was typically 35 to 45% narrower than by G₀W₀ in our tests."], "caution": "Some of these results are doubtful; see the notes after them.", "structure": {"cell": {"a": 5.903, "b": 9.206, "c": 14.562, "alpha": 82.19, "beta": 83.81, "gamma": 86.49}, "sites": [["N", "2i", 0.1748, 0.2318, 0.1886], ["H", "2i", -0.0042, 0.2378, 0.0721], ["H", "2i", 0.0762, 0.6825, 0.6413], ["H", "2i", 0.1076, 0.6186, 0.8012], ["H", "2i", 0.0717, 0.5181, 0.4196], ["H", "2i", 0.11, 0.403, 0.9345], ["H", "2i", 0.1611, 0.4629, 0.1781], ["H", "2i", 0.2227, 0.5717, 0.31], ["H", "2i", 0.2064, 0.0937, 0.087], ["H", "2i", 0.1895, 0.0754, 0.4675], ["H", "2i", 0.3442, 0.2886, 0.5465], ["H", "2i", 0.4117, 0.4528, 0.9084], ["H", "2i", 0.5117, 0.2903, 0.0465], ["H", "2i", 0.5437, 0.4731, 0.403], ["W", "2i", 0.4703, 0.9298, 0.2471], ["C", "2i", 0.0677, 0.3712, 0.217], ["C", "2i", 0.0841, 0.3543, 0.3212], ["C", "2i", 0.1682, 0.2099, 0.0916], ["C", "2i", 0.1835, 0.4784, 0.3629], ["C", "2i", 0.255, 0.8372, 0.1737], ["C", "2i", 0.2831, 0.3915, 0.9539], ["C", "2i", 0.2717, 0.1727, 0.4336], ["C", "2i", 0.2781, 0.2311, 0.3319], ["C", "2i", 0.2843, 0.1456, 0.2501], ["C", "2i", 0.2827, 0.8509, 0.3677], ["C", "2i", 0.298, 0.9926, 0.6792], ["C", "2i", 0.3367, 0.3023, 0.0287], ["C", "2i", 0.3483, 0.2803, 0.473], ["C", "2i", 0.3456, 0.2607, 0.7425], ["C", "2i", 0.35, 0.006, 0.8772], ["C", "2i", 0.4099, 0.4012, 0.3946], ["O", "2i", 0.1456, 0.7759, 0.1321], ["O", "2i", 0.1615, 0.9574, 0.6374], ["O", "2i", 0.1835, 0.7975, 0.4347], ["O", "2i", 0.2385, 0.3703, 0.7334], ["O", "2i", 0.2514, 0.9751, 0.9492], ["O", "2i", 0.4777, 0.3193, 0.3177]], "relaxed_in": "r²SCAN+rVV10", "starting_structure": "a measured one from the Crystallography Open Database"}, "values": {"sites": {"N": {"Vzz_1e21_V_per_m2": -3.8, "asymmetry": 0.32, "Vzz_axis": "at 84° to its shortest bond (to C)", "isotope": "14N", "quadrupole_coupling_size_MHz": 1.88, "highest_NQR_line_MHz": 1.56}, "H1": {"Vzz_1e21_V_per_m2": 2.7, "asymmetry": 0.06, "isotope": "2H", "quadrupole_coupling_size_MHz": 0.187, "highest_NQR_line_MHz": 0.143}, "H2": {"Vzz_1e21_V_per_m2": 2.74, "asymmetry": 0.02, "isotope": "2H", "quadrupole_coupling_size_MHz": 0.189, "highest_NQR_line_MHz": 0.143}, "H3": {"Vzz_1e21_V_per_m2": 2.71, "asymmetry": 0.05, "isotope": "2H", "quadrupole_coupling_size_MHz": 0.187, "highest_NQR_line_MHz": 0.143}, "H4": {"Vzz_1e21_V_per_m2": 2.82, "asymmetry": 0.01, "isotope": "2H", "quadrupole_coupling_size_MHz": 0.195, "highest_NQR_line_MHz": 0.147}, "H5": {"Vzz_1e21_V_per_m2": 2.89, "asymmetry": 0.05, "isotope": "2H", "quadrupole_coupling_size_MHz": 0.2, "highest_NQR_line_MHz": 0.152}, "H6": {"Vzz_1e21_V_per_m2": 2.69, "asymmetry": 0.05, "isotope": "2H", "quadrupole_coupling_size_MHz": 0.186, "highest_NQR_line_MHz": 0.142}, "H7": {"Vzz_1e21_V_per_m2": 2.79, "asymmetry": 0.02, "isotope": "2H", "quadrupole_coupling_size_MHz": 0.193, "highest_NQR_line_MHz": 0.145}, "H8": {"Vzz_1e21_V_per_m2": 2.71, "asymmetry": 0.04, "isotope": "2H", "quadrupole_coupling_size_MHz": 0.187, "highest_NQR_line_MHz": 0.142}, "H9": {"Vzz_1e21_V_per_m2": 2.98, "asymmetry": 0.05, "isotope": "2H", "quadrupole_coupling_size_MHz": 0.206, "highest_NQR_line_MHz": 0.157}, "H10": {"Vzz_1e21_V_per_m2": 2.97, "asymmetry": 0.05, "isotope": "2H", "quadrupole_coupling_size_MHz": 0.205, "highest_NQR_line_MHz": 0.157}, "H11": {"Vzz_1e21_V_per_m2": 2.92, "asymmetry": 0.04, "isotope": "2H", "quadrupole_coupling_size_MHz": 0.202, "highest_NQR_line_MHz": 0.153}, "H12": {"Vzz_1e21_V_per_m2": 2.84, "asymmetry": 0.06, "isotope": "2H", "quadrupole_coupling_size_MHz": 0.197, "highest_NQR_line_MHz": 0.15}, "H13": {"Vzz_1e21_V_per_m2": 2.79, "asymmetry": 0.05, "isotope": "2H", "quadrupole_coupling_size_MHz": 0.193, "highest_NQR_line_MHz": 0.147}, "W": {"Vzz_1e21_V_per_m2": 5.15, "asymmetry": 0.99}, "C1": {"Vzz_1e21_V_per_m2": 3.31, "asymmetry": 0.16}, "C2": {"Vzz_1e21_V_per_m2": -1.04, "asymmetry": 0.33}, "C3": {"Vzz_1e21_V_per_m2": 3.11, "asymmetry": 0.41}, "C4": {"Vzz_1e21_V_per_m2": 0.89, "asymmetry": 0.94}, "C5": {"Vzz_1e21_V_per_m2": -6.69, "asymmetry": 0.08}, "C6": {"Vzz_1e21_V_per_m2": 3.06, "asymmetry": 0.33}, "C7": {"Vzz_1e21_V_per_m2": 2.52, "asymmetry": 0.66}, "C8": {"Vzz_1e21_V_per_m2": 3.31, "asymmetry": 0.3}, "C9": {"Vzz_1e21_V_per_m2": 5.81, "asymmetry": 0.78}, "C10": {"Vzz_1e21_V_per_m2": -6.82, "asymmetry": 0.05}, "C11": {"Vzz_1e21_V_per_m2": -6.85, "asymmetry": 0.04}, "C12": {"Vzz_1e21_V_per_m2": 2.63, "asymmetry": 0.81}, "C13": {"Vzz_1e21_V_per_m2": 2.41, "asymmetry": 0.64}, "C14": {"Vzz_1e21_V_per_m2": -6.34, "asymmetry": 0.05}, "C15": {"Vzz_1e21_V_per_m2": -6.74, "asymmetry": 0.06}, "C16": {"Vzz_1e21_V_per_m2": 3.68, "asymmetry": 0.23}, "O1": {"Vzz_1e21_V_per_m2": -1.38, "asymmetry": 0.89, "isotope": "17O", "quadrupole_coupling_size_MHz": 0.857, "highest_NQR_line_MHz": 0.231}, "O2": {"Vzz_1e21_V_per_m2": -1.59, "asymmetry": 0.64, "isotope": "17O", "quadrupole_coupling_size_MHz": 0.981, "highest_NQR_line_MHz": 0.275}, "O3": {"Vzz_1e21_V_per_m2": -1.82, "asymmetry": 0.53, "isotope": "17O", "quadrupole_coupling_size_MHz": 1.13, "highest_NQR_line_MHz": 0.323}, "O4": {"Vzz_1e21_V_per_m2": 0.74, "asymmetry": 0.32, "isotope": "17O", "quadrupole_coupling_size_MHz": 0.461, "highest_NQR_line_MHz": 0.135}, "O5": {"Vzz_1e21_V_per_m2": -1.48, "asymmetry": 0.63, "isotope": "17O", "quadrupole_coupling_size_MHz": 0.914, "highest_NQR_line_MHz": 0.257}, "O6": {"Vzz_1e21_V_per_m2": -20.4, "asymmetry": 0.69, "isotope": "17O", "quadrupole_coupling_size_MHz": 12.6, "highest_NQR_line_MHz": 3.52}}}, "ground_state": {"method": "r²SCAN+rVV10", "program": "dft", "energy_above_hull_meV_per_atom": 375, "magnetic_order": "none"}, "notes_on_the_results": {"notes": ["By Löwdin's projections, N's p orbital along the axis of Vzz holds 1.41 electrons, and the two across it 1.19 each on average. These counts move charge from anions to cations, so they compare only between sites with like neighbours, and to about 0.03 electron. In our tests such counts followed large changes of a gradient, but not always those of about 10%.", "Where the asymmetry is near 1, Vzz's sign and axis say little.", "The remaining notes are on the crystal's structure and ground state.", "Its volume ends 6% smaller than in the measured structure from which it began. The calculation leaves out thermal and zero-point expansion."]}, "run_times": {"this_property": ["r²SCAN+rVV10 single point with electric field gradients (74 atoms, 60 k-points): 50 s on 16 vCPUs (Intel Xeon).", "r²SCAN+rVV10 single point (74 atoms, 60 k-points): 97 s on 16 vCPUs (Intel Xeon).", "Together these used 39 vCPU-minutes."]}}